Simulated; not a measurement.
{"formula": "Fe(TeO3)F", "space_group": "P2_1/c", "property": "magnetic ground state among collinear orders", "method": {"name": "r²SCAN+U (U = 2.5 eV on Fe)", "program": "dft", "known_error": "On oxides and halides with a U in our tests, it told rightly whether a magnet has a net moment or is an antiferromagnet in 158 of 184, missed measured ordered moments by 0.3 μB on average, and gave an order to 10 of 11 that really have none. Its competing phases and elements may have used one too. Put on one zero, their energies agreed within 0.13 meV per atom in nine of ten, but about one magnetic run in fifty ended in another state."}, "notes": ["The moments are spins alone, and a site's is that within a sphere whose radius is about 0.4 of its atom's shortest bond.", "A label such as O1 counts that element's sites, in the structure's order.", "The values with spin–orbit coupling rest on a further run, with no atom moved and the spins started along c. All the others leave it out.", "In our tests on oxides, the gap in r²SCAN with a U missed measured ones by 0.5 eV on average, and was about as often too wide as too narrow."], "caution": "Some of these results are doubtful; see the notes after them.", "structure": {"cell": {"a": 5.114, "b": 5.103, "c": 12.835, "beta": 105.42}, "sites": [["Fe", "4e", 0.1102, 0.2458, 0.072], ["Te", "4e", 0.3219, 0.1921, 0.832], ["O", "4e", 0.0762, 0.0787, 0.7031], ["O", "4e", 0.1221, 0.0651, 0.929], ["O", "4e", 0.4565, 0.11, 0.1569], ["F", "4e", 0.2372, 0.5627, 0.0099]], "relaxed_in": "r²SCAN+U (U = 2.5 eV on Fe)", "starting_structure": "a measured one from the Crystallography Open Database"}, "values": {"magnetic_order": "antiferromagnetic", "kind_of_order_is_decided_in_this_method": true, "net_moment_μB_per_formula_unit": 0.0, "site_moments_μB": {"Fe": [3.99, -3.99], "O1": [0.11, -0.11], "O3": [0.1, -0.1]}, "with_spin_orbit": {"sizes_of_spin_moments_μB": {"Fe": 3.99}}, "without_it_on_the_same_k_points": {"sizes_of_spin_moments_μB": {"Fe": 3.99}}, "list_of_orders": [{"order": "the ground state's order (spins opposed in all of the Fe–Fe pairs at 3.12 Å, all at 3.20 Å, none at 5.12 Å and all at 5.61 Å)", "energy_meV_per_magnetic_atom": -21}, {"order": "spins opposed in all of the Fe–Fe pairs at 3.12 Å, all at 3.20 Å, all at 5.12 Å and none at 5.61 Å", "energy_meV_per_magnetic_atom": -19.6}, {"order": "spins opposed in all of the Fe–Fe pairs at 3.12 Å, all at 3.20 Å, none at 5.12 Å and none at 5.61 Å", "energy_meV_per_magnetic_atom": -17.3}, {"order": "spins opposed in all of the Fe–Fe pairs at 3.12 Å, all at 3.20 Å, all at 5.12 Å and all at 5.61 Å", "energy_meV_per_magnetic_atom": -16.4}, {"order": "parallel spins", "energy_meV_per_magnetic_atom": 0}]}, "ground_state": {"method": "r²SCAN+U", "program": "dft", "energy_above_hull_meV_per_atom": 0}, "notes_on_the_results": {"notes": ["By their coarse meshes of k-points, the list's energies can be several meV off.", "Spins are opposed in all of the Fe–Fe pairs at 3.14 Å and in all at 3.21 Å. The spins form alternating (010) layers, 2.6 Å apart.", "This is the lowest state found from 14 collinear starts. The list's distances and energies, per Fe, are from rougher runs with fewer k-points, on the structure relaxed from parallel spins. With the two compared states relaxed and with the full k-points, this state lies 22 meV per Fe below parallel spins. The list leaves out further states, from −15.6 up."]}}